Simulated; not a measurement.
{"formula": "Mg2C3", "space_group": "C2/m", "property": "band gap under pressure", "method": {"name": "r²SCAN, from cells of slightly less and more volume with the shape and atoms relaxed, at 0 K", "program": "dft", "known_error": "In our tests of r²SCAN on nine mostly stiff crystals without moments, the gap's dE/d ln V was on average 1.0 eV from the measured one and its dE/dP 7 meV per GPa, though a soft crystal's error per GPa can be many times that."}, "notes": ["The remaining notes are on the crystal's structure and ground state.", "The gap in r²SCAN is typically 20 to 30% too narrow, by our tests."], "caution": "The crystal's structure or ground state is in some doubt; see the notes after the results.", "structure": {"cell": {"a": 4.773, "b": 4.678, "c": 5.011, "beta": 104.31}, "sites": [["Mg", "4i", 0.3082, 0, 0.6984], ["C", "2a", 0, 0, 0], ["C", "4i", 0.1957, 0, 0.2386]], "relaxed_in": "r²SCAN", "starting_structure": "a calculated one from the Materials Cloud three-dimensional crystals database, as copied in the data set Massive Atomic Diversity"}, "values": {"gap_slope_with_pressure_meV_per_GPa": 18.8, "gap_slope_with_log_volume_eV": -2.13, "least_direct_gap_slope_with_log_volume_eV": -3.33, "hydrostatic_bulk_modulus_GPa": 113}, "measured": ["Measured: bulk modulus 103 GPa (β, monoclinic).", "Measured: bulk modulus 103 GPa (powder, X-ray diffraction in a diamond anvil cell)."], "ground_state": {"method": "r²SCAN", "program": "dft", "energy_above_hull_meV_per_atom": 112, "band_gap_eV": 1.86, "magnetic_order": "none"}, "notes_on_the_results": {"notes": ["With 2% less and more volume (steps of 0.02 in ln V), and the shape and atoms relaxed, the pressure changes by +2.36 and −2.17 GPa, which is a bulk modulus of 113 GPa. Each 1% of volume changes a by 0.27%, b by 0.38% and c by 0.40%, and the angles too.", "The r²SCAN gap changes by +42 meV when squeezed and by −43 meV when stretched, so dE/d ln V is −2.13 eV and dE/dP is 18.8 meV per GPa.", "The least direct gap changes by +67 meV when squeezed and by −66 meV when stretched, so its dE/d ln V is −3.33 eV and its dE/dP is 29.4 meV per GPa.", "The remaining notes are on the crystal's structure and ground state.", "Another structure of this formula, one from the Materials Project in space group Pnnm, lies 53 meV per atom below the crystal."]}, "run_times": {"this_property": ["r²SCAN relaxation in a fixed cell, 9 runs (5 atoms, 720 k-points): from 3 s (1 step) to 12 s (5 steps) on 16 vCPUs, summing to 53 s.", "r²SCAN single point with band energies, 3 runs (5 atoms, 192 k-points): from 2 s (bands at 126 k-points) to 3 s (bands at 130 k-points) on 4 vCPUs (AMD EPYC), summing to 7 s.", "Together these used 15 vCPU-minutes."]}}